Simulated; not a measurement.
{"formula": "SnGe4Te4Se", "space_group": "R3m", "property": "Mössbauer parameters", "of": {"nucleus": "119Sn"}, "method": {"name": "r²SCAN+rVV10", "program": "dft", "known_error": "In our tests its isomer shifts missed 27 measured ones by 0.12 mm/s on average, and its splittings were typically a quarter off, and too large for tin(II)."}, "notes": ["The parameters are for atoms at rest. Velocities are for the γ ray of 23.87 keV. The splitting has the sign of eQVzz, for the excited level's tabulated quadrupole moment Q of −132 mb (Stone, IAEA, INDC(NDS)-0833, 2021).", "The isomer shift is against CaSnO₃ or SnO₂, from the density at the nucleus by a straight line that is fitted to the measured shifts of 27 sites. How well it ranks similar crystals hasn't been tested.", "Spin–orbit coupling is left out, which can move the gradients at and beside Sn and Te. In our tests it moved some heavy elements' by next to nothing, and Bi's in Bi₂Se₃ by over half.", "The remaining notes are on the crystal's structure and ground state.", "Without spin–orbit coupling, a narrow gap in r²SCAN+rVV10 of a compound of Sb, Te, Hg or Tl can be too wide as well as too narrow."], "structure": {"cell": {"a": 4.179, "c": 54.037}, "sites": [["Sn", "3a", 0, 0, 0], ["Ge", "3a", 0, 0, 0.1965], ["Ge", "3a", 0, 0, 0.3971], ["Ge", "3a", 0, 0, 0.5959], ["Ge", "3a", 0, 0, 0.7969], ["Te", "3a", 0, 0, 0.0909], ["Te", "3a", 0, 0, 0.2897], ["Te", "3a", 0, 0, 0.4907], ["Te", "3a", 0, 0, 0.8902], ["Se", "3a", 0, 0, 0.6934]], "relaxed_in": "r²SCAN+rVV10", "starting_structure": "a calculated one from the Materials Project"}, "values": {"sites": {"Sn": {"isomer_shift_mm_per_s": 3.39, "quadrupole_splitting_mm_per_s": 0.32, "Vzz_1e21_V_per_m2": -3.88, "asymmetry": 0, "Vzz_axis": "along c"}}}, "ground_state": {"method": "r²SCAN+rVV10", "program": "dft", "energy_above_hull_meV_per_atom": 33, "magnetic_order": "none"}, "notes_on_the_results": {"notes": ["By Löwdin's projections, Sn's valence shell holds 1.84 s and 1.90 p electrons, of which the p orbital along the axis of Vzz holds 0.68 electrons, and the two across it 0.61 each on average. These counts move charge from anions to cations, so they compare only between sites with like neighbours, and to about 0.03 electron. In our tests an imbalance of under 0.2 electron followed the gradient poorly. In a few test crystals an s electron was worth about +3.6 mm/s of shift, and a p electron −0.4."]}, "run_times": {"this_property": ["r²SCAN+rVV10 single point with electric field gradients (10 atoms, 169 k-points): 32 s on 4 vCPUs (AMD EPYC).", "r²SCAN+rVV10 single point (10 atoms, 169 k-points): 47 s on 4 vCPUs (AMD EPYC).", "Together these used 5.3 vCPU-minutes."]}}